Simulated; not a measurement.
{"material": "amorphous B₇₂N₁₆C₁₂ at 2.865 g/cm³", "family": "covalent amorphous films", "design": {"base": "B", "second": "C", "second_percent": 12, "third": "N", "third_percent": 16, "fourth": null, "fourth_percent": 0, "packing": 99}, "nominal_atomic_percent": {"B": 72.0, "C": 12.0, "N": 16.0}, "method": "One cell of this glass, which learned potentials quenched from the melt and DFT then relaxed. One cell's values scatter about the glass's. Springs hindered gas molecules from forming while it was hot, and where there is Si they also hinder any O from bonding to C or H. The density is an input. So fast a quench leaves far more dangling bonds than a real film has, and the composition may really crystallise or unmix. VASP then calculated the cells in r²SCAN+rVV10 at one k-point, without spin. A cell counts as relaxed if no force is over 0.15 eV/Å. A learned potential proposes how the ions follow a strain or a field, and directions in which it slides are pinned. That can leave one cell's modulus a fifth too high. The moduli are Voigt's averages, an upper bound. Neighbours are counted within 0.4 Å of the sum of their covalent radii but not across four-membered rings, and their means are over the atoms other than hydrogen. The mean bond length averages each kind of bond's median, and leaves out bonds to hydrogen. The formation energy is from the elements' crystals and molecules, whose runs had their own cutoff and k-meshes, with no correction. The electrons' responses are plain r²SCAN's. The spectrum is of independent electrons on a finer mesh, with the empty bands raised by HSE06's shift. The index is at 633 nm, from ε∞ in a finite field, with that spectrum's dispersion. A defect's absorption can pull a cell's index below √ε∞.", "check_against_measurements": {"summary": "Against measurements on deposited films, at their measured densities, this method's mean error, and its root-mean-square error in a change, were: Young's modulus 15% high and 31% (9 cases, and 4 with no value); index 31% high and 76% (10 cases, and 7 with no value); dielectric constant κ 4% low and 23% (13 cases, and 1 with no value). Over amorphous materials of all sorts, they were 1% high and 2% for 50 bond lengths, and 1% high and 13% for 53 coordination numbers. The index did no better than predicting no change. No formation energy or thermal conductivity was compared.", "properties": {"Young's modulus": {"bar": "missed, with an error in a change of 31%, against a bar of 22% and 143% for predicting no change", "least_change_taken_as_resolved": "37%"}, "dielectric constant κ": {"bar": "missed, with an error in a change of 23%, against a bar of 15% and 40% for predicting no change", "least_change_taken_as_resolved": "27%"}, "mean bond length": {"bar": "missed, with an error in a change of 2.7% among films, against a bar of 2% and 22% for predicting no change", "least_change_taken_as_resolved": "4%"}, "mean coordination number": {"bar": "missed, with an error in a change of 13% (15% among films), against a bar of 10% and 69% for predicting no change", "least_change_taken_as_resolved": "17%"}}, "failed": {"refractive index": "an error in a change of 76%, against a bar of 3.5% and 18% for predicting no change"}}, "atoms_in_the_cell": {"B": 72, "C": 12, "N": 16}, "density_g_per_cm3": 2.865, "youngs_modulus_gpa": 510.531, "mean_coordination": 4.88, "mean_bond_length_angstrom": 1.67, "formation_energy_ev_per_atom": -0.054, "pressure_gpa": 10.195, "bulk_modulus_gpa": 282.049, "shear_modulus_gpa": 213.02, "hse06_gap_between_levels_at_gamma_ev": 1.234, "failures": ["It gave no response to a field. Its ε∞ was very uneven or far too large, as a level in the gap can make it, and is left out."], "structure_from_the_learned_potential": {"cubic_cell_side_angstrom": 8.727, "positions_angstrom": {"B": [[5.999, 5.356, 2.229], [3.855, 0.133, 6.838], [2.086, 3.095, 7.659], [6.231, 4.335, 5.665], [5.024, 1.283, 6.051], [3.504, 4.184, 5.556], [0.015, 8.122, 4.839], [8.498, 4.736, 2.087], [6.362, 8.117, 3.367], [7.468, 7.001, 7.138], [8.117, 1.244, 0.898], [7.299, 8.065, 5.854], [1.637, 7.848, 4.161], [0.173, 7.624, 7.866], [5.935, 6.387, 7.491], [2.943, 1.405, 3.721], [3.459, 5.2, 7.979], [2.601, 8.348, 1.411], [1.322, 0.283, 5.654], [7.027, 5.631, 4.829], [6.331, 8.116, 1.129], [2.969, 2.899, 2.872], [6.871, 3.189, 1.051], [2.416, 7.357, 8.621], [6.411, 1.307, 4.732], [3.721, 6.048, 1.659], [4.387, 2.214, 3.308], [0.977, 5.305, 7.649], [4.048, 7.716, 2.411], [8.4, 0.645, 5.96], [4.902, 7.304, 8.527], [7.463, 4.034, 8.349], [4.457, 3.598, 1.044], [4.701, 6.495, 6.355], [3.12, 0.446, 8.691], [5.386, 1.455, 2.257], [2.243, 6.038, 5.751], [0.854, 1.975, 8.207], [8.397, 6.054, 0.966], [3.565, 7.574, 4.095], [5.174, 7.077, 4.268], [1.96, 4.21, 1.114], [0.169, 6.768, 2.57], [2.512, 1.979, 0.3], [6.664, 3.219, 7.06], [7.293, 7.092, 2.401], [1.675, 2.669, 4.093], [6.399, 6.487, 0.924], [1.476, 6.789, 1.38], [4.97, 2.402, 4.785], [2.198, 8.377, 7.173], [3.324, 1.705, 5.904], [4.578, 7.957, 5.51], [7.703, 8.672, 7.525], [5.978, 4.645, 7.754], [8.595, 3.248, 7.399], [2.756, 8.685, 3.036], [4.194, 4.027, 3.495], [1.2, 8.344, 2.391], [7.083, 3.308, 3.381], [7.847, 3.086, 5.878], [0.548, 2.351, 2.683], [7.199, 5.748, 8.343], [5.671, 1.248, 8.544], [1.974, 5.384, 3.408], [8.276, 6.602, 5.674], [8.469, 2.891, 0.485], [8.242, 8.408, 3.18], [8.508, 2.661, 4.179], [0.692, 0.52, 7.367], [8.703, 5.251, 4.752], [4.407, 3.002, 7.474]], "C": [[6.077, 8.478, 4.961], [5.996, 2.154, 3.531], [2.42, 6.58, 4.366], [0.853, 6.564, 8.64], [0.11, 0.848, 2.219], [6.309, 6.286, 3.543], [2.594, 4.071, 4.06], [4.585, 4.209, 8.33], [7.591, 4.095, 4.689], [0.822, 5.574, 6.106], [5.625, 2.046, 7.238], [2.125, 1.459, 5.03]], "N": [[4.573, 0.078, 8.304], [5.582, 2.32, 1.033], [3.49, 5.567, 6.438], [3.185, 3.019, 6.582], [4.606, 4.761, 2.171], [7.026, 0.445, 0.146], [7.056, 4.181, 2.199], [4.906, 3.917, 4.984], [0.436, 5.476, 3.338], [7.798, 1.75, 5.194], [2.978, 3.07, 1.35], [5.415, 8.652, 2.23], [3.652, 6.463, 0.095], [2.04, 4.464, 8.281], [2.287, 5.58, 1.888], [0.598, 3.542, 1.606]]}}, "structure_relaxed_by_dft": {"cubic_cell_side_angstrom": 8.727, "positions_angstrom": {"B": [[6.039, 5.383, 2.209], [3.902, 0.044, 6.795], [2.253, 3.033, 7.663], [6.188, 4.305, 5.728], [5.094, 1.193, 5.981], [3.496, 4.179, 5.543], [8.693, 8.126, 4.877], [8.517, 4.73, 2.059], [6.356, 8.171, 3.451], [7.428, 7.013, 7.138], [8.121, 1.267, 0.902], [7.246, 8.107, 5.901], [1.552, 7.861, 4.158], [0.121, 7.544, 7.791], [5.932, 6.34, 7.459], [2.914, 1.432, 3.675], [3.479, 5.177, 7.976], [2.647, 8.252, 1.49], [1.264, 0.315, 5.635], [7.041, 5.694, 4.85], [6.319, 8.133, 1.152], [2.995, 2.937, 2.849], [6.894, 3.169, 1.056], [2.466, 7.379, 8.717], [6.447, 1.349, 4.715], [3.709, 6.044, 1.65], [4.397, 2.252, 3.314], [1.078, 5.325, 7.637], [4.064, 7.731, 2.497], [8.359, 0.663, 5.98], [4.973, 7.273, 8.605], [7.45, 3.99, 8.343], [4.48, 3.624, 1.029], [4.676, 6.487, 6.352], [3.151, 0.334, 0.072], [5.398, 1.466, 2.267], [2.236, 5.986, 5.726], [0.867, 1.941, 8.185], [8.425, 6.039, 0.918], [3.496, 7.637, 4.135], [4.931, 6.919, 4.055], [1.981, 4.187, 1.091], [0.129, 6.759, 2.552], [2.658, 1.994, 0.218], [6.62, 3.175, 7.056], [7.247, 7.126, 2.395], [1.678, 2.697, 4.085], [6.396, 6.514, 0.916], [1.432, 6.764, 1.38], [4.986, 2.429, 4.806], [2.274, 8.626, 7.237], [3.34, 1.686, 5.817], [4.618, 7.9, 5.44], [7.694, 8.689, 7.562], [5.972, 4.608, 7.701], [8.558, 3.178, 7.388], [2.699, 8.71, 3.073], [4.205, 4.055, 3.486], [1.163, 8.319, 2.423], [7.09, 3.362, 3.413], [7.9, 3.127, 5.866], [0.529, 2.368, 2.645], [7.205, 5.737, 8.321], [5.673, 1.234, 8.545], [1.955, 5.397, 3.397], [8.305, 6.645, 5.722], [8.499, 2.879, 0.47], [8.234, 8.413, 3.205], [8.557, 2.621, 4.164], [0.662, 0.49, 7.337], [8.705, 5.285, 4.784], [4.254, 2.865, 7.573]], "C": [[6.045, 8.588, 5.042], [5.995, 2.203, 3.536], [2.359, 6.603, 4.378], [0.983, 6.606, 8.554], [0.112, 0.849, 2.23], [6.272, 6.338, 3.603], [2.597, 4.097, 4.042], [4.596, 4.173, 8.301], [7.525, 4.158, 4.739], [0.83, 5.566, 6.115], [5.597, 1.992, 7.231], [2.082, 1.474, 5.016]], "N": [[4.592, 0.017, 8.287], [5.586, 2.322, 1.044], [3.479, 5.564, 6.435], [3.196, 3.022, 6.479], [4.631, 4.798, 2.168], [7.016, 0.446, 0.183], [7.077, 4.196, 2.208], [4.899, 3.944, 4.986], [0.415, 5.473, 3.347], [7.815, 1.783, 5.178], [3.013, 3.092, 1.347], [5.413, 8.67, 2.281], [3.68, 6.438, 0.109], [2.071, 4.425, 8.257], [2.277, 5.566, 1.878], [0.625, 3.533, 1.594]]}}, "run_times": ["melt and quenches on learned NEPs in LAMMPS, and an anneal on PET-MAD-S 1.6, 6 runs (100 atoms): 4,735 to 6,529 s each on 4 vCPUs (AMD EPYC).", "r²SCAN+rVV10 relaxation in VASP, 6 runs (100 atoms): 410 to 788 s each on 16 vCPUs (AMD EPYC, Intel Xeon).", "r²SCAN response to a field in VASP, 3 runs (100 atoms): 502 to 884 s each on 16 vCPUs (AMD EPYC, Intel Xeon).", "r²SCAN+rVV10 force constants in VASP, 3 runs (100 atoms): 378 to 460 s each on 16 vCPUs (AMD EPYC, Intel Xeon).", "r²SCAN+rVV10 elastic constants in VASP, 6 runs (100 atoms): 455 to 1,222 s each on 16 vCPUs (AMD EPYC, Intel Xeon).", "HSE06 levels in VASP, 4 runs (100 atoms): 39 to 64 s each on 16 vCPUs (AMD EPYC, Intel Xeon).", "r²SCAN optical spectrum in VASP, 4 runs (100 atoms): 203 to 248 s each on 16 vCPUs (AMD EPYC, Intel Xeon).", "r²SCAN response to a field in VASP, with no result: 2,645 s on 16 vCPUs (AMD EPYC)."]}